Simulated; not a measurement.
{"formula": "Cd2ZnO3", "space_group": "Imm2", "property": "point defect", "of": {"defect": "Li on Cd's site"}, "method": {"name": "r²SCAN supercell at one k-point, searched from several starting structures in PBEsol, relaxed in VASP, given its energies by single points in our DFT code, corrected for its size, and set against HSE06's band edges", "program": "VASP 6.6.1 for the supercells' structures, with our DFT code for their energies, our DFT code for the band edges and the permittivity, and pydefect 0.10.1 for the correction", "known_error": "Twenty-four acceptors' levels were 0.26 eV from measured ones on average, and mostly too deep, and localised holes were up to 0.8 eV too deep; formation energies were 0.5 eV off for Schottky and Frenkel pairs, nearly all in halides, and a like calculation of neutral oxygen vacancies was 0.8 eV off. All those tests but the oxygen vacancies' had VASP's energies for the supercells, and not our DFT code's. The cells weren't relaxed again in our DFT code, which would usually change the energies only slightly."}, "notes": ["Only the nearest neighbours are listed, so longer bonds may be left out.", "The remaining notes are on the crystal's structure and ground state.", "The gap of an oxide of Zn, Cd, In or tetravalent Sn in r²SCAN is often half the real one."], "caution": "Some of these results are doubtful; see the notes after them.", "structure": {"cell": {"a": 3.42, "b": 10.414, "c": 4.924}, "sites": [["Cd", "4d", 0, 0.3369, 0], ["Zn", "2a", 0, 0, 0.0044], ["O", "2b", 0, 0.5, 0.7157], ["O", "4d", 0, 0.1548, 0.7773]], "relaxed_in": "r²SCAN", "starting_structure": "a calculated one from the Alexandria database"}, "values": {"host_band_gap_eV": 1.26, "stable_charges": null, "transition_levels": [{"charges": "0/-1", "above_valence_band_eV": null, "below_conduction_band_eV": null}], "formation_energy_with_fermi_level_at_valence_band_top_eV": {"+1": null, "0": 1.9, "-1": 2.12}, "formation_energy_with_fermi_level_in_mid_gap_eV": null, "growth_for_these_energies": {"favours_the_defect": "most", "chemical_potentials_from_elements_at_0_K_eV": {"Li": -2.47, "Cd": -1.41}, "in_equilibrium_with": ["the phases into which the crystal would decompose, in its place", "O₂ gas at 1000 K and 1 bar", "solid CdO from the Materials Project", "solid ZnO from the Materials Project", "solid Li₁₀Zn₄O₉ from the Materials Project"]}, "unpaired_electrons": {"0": 1, "-1": 0}}, "ground_state": {"method": "r²SCAN", "program": "our DFT code", "energy_above_hull_meV_per_atom": 77, "magnetic_order": "none"}, "notes_on_the_results": {"notes": ["Charges from +1 to −1 were calculated, in a supercell of 54 atoms whose images lie 10.3 Å apart. There, at one mean-value k-point, away from Γ, VASP relaxed ten defect structures with PBEsol, and then, with r²SCAN, the best at each charge that the defect held. A relaxation stops, often at its first step in the second functional, once it is predicted to gain under 4 meV more in the first or 8 meV in the second, and that gain is counted. One that runs out of steps may have up to 50 meV left. The size correction (after Kumagai and Oba) uses a static permittivity of 11.1 to 11.8 by axis, from our DFT code's perturbation theory with r²SCAN. That functional gives this crystal a direct gap of only 0.23 eV, so the permittivity is a rough one, from a coarse k-mesh that avoids the points of high symmetry.", "Aligned by the mean electrostatic potential, HSE06's valence-band top lies 0.74 eV below r²SCAN's, and its conduction-band bottom 0.31 eV above r²SCAN's, whose gap is 0.22 eV with the supercell's settings. Unless it is said below, a deep level stays put while those edges move, so its depth changes by that edge's shift.", "The formation energies and levels are from single points in our DFT code with r²SCAN, at the same k-point, on the structures that VASP relaxed: the perfect cell's and the defect's at charges of +1 and −1, and also as the trapped hole distorts it. The elements' energies are our DFT code's too, as the chemical potentials are. The structures, the spins, the orbitals that decide which states count and the relaxation that follows a capture are VASP's. So are r²SCAN's own gap and band edges above.", "At the level (0/−1) the hole is localised on a single O (one with 1 Cd, 1 Li and 2 Zn neighbours), though it is at the point of spreading. Its energy is taken from the orbital that it empties, in the distorted cell with that orbital filled, since r²SCAN would spread it out, and moves with the valence-band top from r²SCAN to HSE06. In our tests holes that spread this far over their neighbours came out 0.2 to 0.3 eV too deep in a cell of the usual size. So this acceptor may really be shallow. It isn't known whether the defect can turn positive, since no starting structure put a second hole into the first one's distortion.", "At a charge of −1, it has 4 O at 2.03 to 2.10 Å, where Cd had 4 O at 2.19 Å. At a charge of 0 the defect has the localised hole. 50% of its orbital is on one O, with 7% on another O and 6% on one Zn nearby. The first O's 2 bonds to Zn, of 1.97 Å, lengthen by 0.13 Å, its bond to Li, of 2.10 Å, lengthens by 0.20 Å, and its bond to Cd, of 2.17 Å, lengthens by 0.17 Å.", "At a charge of +1 it or the atoms near it can rearrange, but the best such structure that was found didn't come out stable: it has 4 O at 1.92 to 2.38 Å, where Cd had 4 O at 2.19 Å, and lies 0.3 Å off the site, and 2 O atoms have moved 0.7 to 1.0 Å off their sites, and two O have formed a bond of 1.55 Å.", "These energies put the crystal 77 meV per atom above its competing phases of other formulas, so it is taken as level with them, which narrows the chemical potentials' range or fixes them.", "The following capture's numbers are only for information, and aren't settled, since the carrier is loosely trapped, and in GaN such a one's emission came out 0.8 eV too low. At a charge of 0 the defect can capture an electron from the conduction-band bottom, which frees 1.04 eV. The atoms then move, by 2.9 amu^½ Å in mass-weighted distance, and give 0.69 eV to phonons, so the emission peaks at 0.35 eV. Of that relaxation, 0.17 eV is the correction for the cell's size, mostly for the ions' polarisation beyond it. The motion and its forces are only those within the cell. By the forces that set off that motion, the phonons' mean energy is 38 meV, and so the Huang–Rhys factor is 18. That makes the band 0.38 eV wide at half its height in the cold, and 0.48 eV at 300 K. The two states' parabolas cross 0.05 eV up, which is the classical barrier to capture without light. Any error in HSE06's gap passes into these energies.", "O₂ is taken as no richer than at 1000 K and 1 bar, and all else is at 0 K. No growth is in equilibrium with so unstable a crystal. Its own atoms' chemical potentials are on average 0.08 eV higher than those that are used, and one element's may be many times that, which would shift the formation energies, but not the levels.", "With two or more holes, this defect may have a lower structure than the search found, since two O atoms can then bond, and not every pair was tried. So the values that this is likeliest to change aren't given, and the others are for the structures that were found."]}, "run_times": {"this_property": ["Our DFT code, r²SCAN single point (6 atoms, 120 k-points): 5 s on 4 vCPUs (Intel Xeon 6975P-C).", "Our DFT code, HSE06 single point (6 atoms, 243 k-points): 35 s on 16 vCPUs (AMD EPYC).", "Our DFT code, r²SCAN single point with band energies (6 atoms, 243 k-points, bands at 4 k-points): 11 s on 4 vCPUs (Intel Xeon 6975P-C).", "Our DFT code, r²SCAN DFPT permittivity and Born charges with their ground state (6 atoms, 135 k-points): 6.2 min on 4 vCPUs (AMD EPYC 7R32).", "Our DFT code, r²SCAN DFPT Γ-point phonons with their ground state (6 atoms, 135 k-points): 12 min on 4 vCPUs (Intel Xeon 6975P-C).", "pydefect, finite-size charge corrections, 17 runs: 2 to 3 s each on 4 vCPUs, summing to 42 s.", "Our DFT code, r²SCAN single point, 4 runs (54 atoms, 1 k-point): from 16 s (charged cell) to 29 s on 4 vCPUs (Intel Xeon), summing to 90 s.", "Our DFT code, r²SCAN single point with band energies (6 atoms, 243 k-points, bands at 19 k-points): 27 s on 4 vCPUs (Intel Xeon).", "Its runs, timed or not, include those on the perfect crystal, and any on an element, but not those behind its hull of competing phases."]}}